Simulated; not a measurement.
{"formula": "CsRb3Ag2Bi2", "space_group": "Pm", "property": "spin–orbit splittings at the band edges", "method": {"name": "r²SCAN with spin–orbit coupling", "program": "dft", "known_error": "In our tests on 11 semiconductors with no atom heavier than tellurium, r²SCAN's split-off energies were typically 5% under the measured ones (in Carrier and Wei, arXiv:cond-mat/0403409), while its gaps are usually too narrow, and its spin splittings have had only one test against measurement (Sakano et al., arXiv:1205.3005)."}, "notes": ["The bands, and so the gap, were made self-consistent with spin–orbit coupling, with no atom moved.", "Coordinates of k are in the reciprocal axes of the conventional cell.", "The remaining notes are on the crystal's structure and ground state.", "The gap in r²SCAN+rVV10 is typically 20 to 30% too narrow, by our tests.", "With spin–orbit coupling a gap in r²SCAN+rVV10 is usually too narrow, so it needn't be nearer the real one than the gap without."], "values": {"r²SCAN_gap_without_the_coupling_eV": 1.16, "r²SCAN_gap_with_the_coupling_eV": 0.89, "valence_top_at": "near k = (0.2, 0.41, 0.24)", "conduction_bottom_at": "Γ", "valence_spin_splitting_meV": 38, "conduction_spin_splitting_meV": 0, "conduction_spin_splitting_coefficient_α_eV_Å": 0.2}, "structure": {"cell": {"a": 6.792, "b": 6.621, "c": 7.305, "beta": 105.73}, "sites": [["Cs", "1a", 0, 0, 0], ["Rb", "1a", 0.3535, 0, 0.6723], ["Rb", "1b", 0.0645, 0.5, 0.3381], ["Rb", "1b", 0.7165, 0.5, 0.6692], ["Ag", "2c", 0.5384, 0.2504, 0.1713], ["Bi", "1a", 0.7851, 0, 0.442], ["Bi", "1b", 0.2859, 0.5, 0.9043]], "relaxed_in": "r²SCAN+rVV10", "starting_structure": "a calculated one from the Open Quantum Materials Database"}, "ground_state": {"method": "r²SCAN+rVV10", "program": "dft", "energy_above_hull_meV_per_atom": 4, "magnetic_order": "none"}, "notes_on_the_results": {"notes": ["Without the coupling, neither edge is a threefold level that lies clear of the other bands, so no split-off energy is given.", "Spins at the valence edge: the band's two branches lie 38 meV apart. The edge is a valley away from the k-points at which time reversal makes them meet, so it has no linear coefficient. Of such points the band comes nearest to the edge at the zone-boundary point k = (0, 0.5, 0.5), 75 meV lower, near which its branches part by 2αk, with α of 0.62 eV Å roughly along [1 0 3], 0.45 along [0 1 0], and next to nothing at right angles to both.", "Spins at the conduction edge: the band's two branches lie within 1 meV of each other. Near Γ they part by 2αk, with a linear coefficient α of 0.20 eV Å along [1 0 −3], 0.05 along [0 1 0], and next to nothing at right angles to both. The spins keep mostly to one axis, along [0 1 0]. Their component along it makes up 94% of their squared length, with each direction of k weighted by its splitting squared. Rashba's pattern makes up 64% of the spins' squared length, with the same weights."]}, "run_times": {"this_property": ["r²SCAN single point, 2 runs (8 atoms): 18 s (30 k-points) and 48 s (120 k-points) on 4 vCPUs (Intel Xeon).", "r²SCAN single point with band energies (8 atoms, 30 k-points, bands at 85 k-points): 8 s on 16 vCPUs (AMD EPYC).", "r²SCAN single point with band energies, 3 runs (8 atoms, 30 k-points): from 25 s (bands at 14 k-points) to 25 s (bands at 15 k-points) on 4 vCPUs (Intel Xeon), summing to 75 s.", "r²SCAN+SOC single point with band energies (8 atoms, 30 k-points, with a search for the band edges over many further k-points): 68 s on 16 vCPUs (Intel Xeon).", "Together these used 30 vCPU-minutes."]}}